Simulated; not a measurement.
{"formula": "Nb2Te3O11", "space_group": "P2_12_12", "property": "Raman spectrum", "method": {"name": "harmonic modes at Γ, from force constants, Born charges and Raman tensors by perturbation theory in r²SCAN, with Placzek's formula for a powder's areas at 532 nm and 300 K, off resonance", "program": "The DFT code, with our own scripts for the modes, their symmetries and their areas", "known_error": "In our tests on 40 insulators, half of 110 measured Raman lines were met within 1.4%, and nine in ten within 7%; the line of largest area was the one that is measured strongest in 8 of 10 crystals (whose spectra we took from memory), and no efficiency was set against a measured one."}, "notes": ["Strongest means of largest area. Widths aren't calculated, and a narrow line may stand taller.", "A mode whose frequency is imaginary or zero has no Raman strength.", "Only a few kinds of bond are examined in naming a mode's motion, so it may also stretch others.", "A negative frequency is an imaginary one.", "Wavevectors q are in the reciprocal axes of the conventional cell.", "The values leave out spin–orbit coupling.", "The remaining notes are on the crystal's structure and ground state.", "In a wide-gap oxide of Ti, V, Nb, Ta, Mo or W, the gap in r²SCAN is typically 0 to 15% below the measured edge of absorption, by our tests."], "caution": "Some of these results are doubtful; see the notes after them.", "values": {"lines_allowed_by_symmetry": 93, "strongest_line_cm-1": 681, "strongest_line_percent_of_area": 31, "strongest_line_efficiency_1e-9_per_cm_per_sr": 1100, "total_efficiency_1e-9_per_cm_per_sr": 3500, "lines": [{"frequency_cm-1": -16, "symmetry": "B2", "area_percent_of_strongest": null, "kinetic_energy_and_motion": "O 67%, Te 25%"}, {"frequency_cm-1": 46, "symmetry": "B3", "area_percent_of_strongest": null, "kinetic_energy_and_motion": "Te 70%, O 24%"}, {"frequency_cm-1": 47, "symmetry": "B2", "area_percent_of_strongest": null, "kinetic_energy_and_motion": "Te 53%, O 32%"}, {"frequency_cm-1": 57, "symmetry": "B2", "area_percent_of_strongest": "<1", "kinetic_energy_and_motion": "Te 46%, O 29%, Nb 25%"}, {"frequency_cm-1": 59, "symmetry": "A", "area_percent_of_strongest": 6, "kinetic_energy_and_motion": "Te 57%, O 21%, Nb 21%"}, {"frequency_cm-1": 67, "symmetry": "A", "area_percent_of_strongest": 1, "kinetic_energy_and_motion": "Te 67%, O 23%"}, {"frequency_cm-1": 76, "symmetry": "B1", "area_percent_of_strongest": 2, "kinetic_energy_and_motion": "Te 50%, O 35%, Nb 15%"}, {"frequency_cm-1": 79, "symmetry": "B3", "area_percent_of_strongest": "<1", "kinetic_energy_and_motion": "Te 68%, O 21%"}, {"frequency_cm-1": 89, "symmetry": "B3", "area_percent_of_strongest": "<1", "kinetic_energy_and_motion": "Nb 41%, O 40%, Te 19%"}, {"frequency_cm-1": 93, "symmetry": "B3", "area_percent_of_strongest": "<1", "kinetic_energy_and_motion": "Te 48%, O 41%"}, {"frequency_cm-1": 98, "symmetry": "A", "area_percent_of_strongest": "<1", "kinetic_energy_and_motion": "Te 61%, O 21%, Nb 17%"}, {"frequency_cm-1": 100, "symmetry": "A", "area_percent_of_strongest": 6, "kinetic_energy_and_motion": "O 57%, Te 38%"}, {"frequency_cm-1": 107, "symmetry": "B2", "area_percent_of_strongest": 1, "kinetic_energy_and_motion": "Nb 38%, Te 37%, O 25%"}, {"frequency_cm-1": 109, "symmetry": "B1", "area_percent_of_strongest": "<1", "kinetic_energy_and_motion": "O 49%, Te 39%"}, {"frequency_cm-1": 116, "symmetry": "B1", "area_percent_of_strongest": "<1", "kinetic_energy_and_motion": "Te 57%, O 27%, Nb 16%"}, {"frequency_cm-1": 125, "symmetry": "B3", "area_percent_of_strongest": 1, "kinetic_energy_and_motion": "O 51%, Te 27%, Nb 22%"}, {"frequency_cm-1": 131, "symmetry": "B2", "area_percent_of_strongest": "<1", "kinetic_energy_and_motion": "O 43%, Te 34%, Nb 22%"}, {"frequency_cm-1": 138, "symmetry": "B1", "area_percent_of_strongest": 1, "kinetic_energy_and_motion": "Te 51%, O 32%, Nb 17%"}, {"frequency_cm-1": 143, "symmetry": "A", "area_percent_of_strongest": 2, "kinetic_energy_and_motion": "O 42%, Nb 37%, Te 21%"}, {"frequency_cm-1": 146, "symmetry": "B3", "area_percent_of_strongest": 4, "kinetic_energy_and_motion": "O 47%, Te 31%, Nb 21%"}, {"frequency_cm-1": 146, "symmetry": "B2", "area_percent_of_strongest": 4, "kinetic_energy_and_motion": "Te 58%, O 33%"}, {"frequency_cm-1": 161, "symmetry": "B1", "area_percent_of_strongest": "<1", "kinetic_energy_and_motion": "O 43%, Te 34%, Nb 22%"}, {"frequency_cm-1": 161, "symmetry": "B2", "area_percent_of_strongest": "<1", "kinetic_energy_and_motion": "O 52%, Te 31%, Nb 17%"}, {"frequency_cm-1": 162, "symmetry": "A", "area_percent_of_strongest": 3, "kinetic_energy_and_motion": "Te 46%, O 43%"}, {"frequency_cm-1": 164, "symmetry": "B3", "area_percent_of_strongest": 2, "kinetic_energy_and_motion": "Te 39%, Nb 38%, O 23%"}, {"frequency_cm-1": 170, "symmetry": "B1", "area_percent_of_strongest": "<1", "kinetic_energy_and_motion": "O 85%"}, {"frequency_cm-1": 190, "symmetry": "A", "area_percent_of_strongest": 2, "kinetic_energy_and_motion": "O 70%, Nb 22%"}, {"frequency_cm-1": 193, "symmetry": "B2", "area_percent_of_strongest": "<1", "kinetic_energy_and_motion": "O 63%, Te 27%"}, {"frequency_cm-1": 204, "symmetry": "B3", "area_percent_of_strongest": 1, "kinetic_energy_and_motion": "O 77%"}, {"frequency_cm-1": 207, "symmetry": "B2", "area_percent_of_strongest": 2, "kinetic_energy_and_motion": "O 65%, Nb 24%"}, {"frequency_cm-1": 209, "symmetry": "B1", "area_percent_of_strongest": "<1", "kinetic_energy_and_motion": "O 62%, Nb 31%"}, {"frequency_cm-1": 211, "symmetry": "B3", "area_percent_of_strongest": 2, "kinetic_energy_and_motion": "O 68%, Te 21%"}, {"frequency_cm-1": 214, "symmetry": "B3", "area_percent_of_strongest": 9, "kinetic_energy_and_motion": "O 86%"}, {"frequency_cm-1": 214, "symmetry": "A", "area_percent_of_strongest": 8, "kinetic_energy_and_motion": "O 60%, Te 21%, Nb 18%"}, {"frequency_cm-1": 224, "symmetry": "B2", "area_percent_of_strongest": 1, "kinetic_energy_and_motion": "O 82%"}, {"frequency_cm-1": 226, "symmetry": "A", "area_percent_of_strongest": 7, "kinetic_energy_and_motion": "O 86%"}, {"frequency_cm-1": 229, "symmetry": "B1", "area_percent_of_strongest": 2, "kinetic_energy_and_motion": "O 60%, Te 29%"}, {"frequency_cm-1": 243, "symmetry": "B2", "area_percent_of_strongest": "<1", "kinetic_energy_and_motion": "O 55%, Te 36%"}, {"frequency_cm-1": 252, "symmetry": "B1", "area_percent_of_strongest": "<1", "kinetic_energy_and_motion": "O 91%"}, {"frequency_cm-1": 261, "symmetry": "B3", "area_percent_of_strongest": "<1", "kinetic_energy_and_motion": "O 82%, Te 16%"}, {"frequency_cm-1": 264, "symmetry": "A", "area_percent_of_strongest": 3, "kinetic_energy_and_motion": "O 85%"}, {"frequency_cm-1": 275, "symmetry": "A", "area_percent_of_strongest": "<1", "kinetic_energy_and_motion": "O 97%"}, {"frequency_cm-1": 277, "symmetry": "B2", "area_percent_of_strongest": "<1", "kinetic_energy_and_motion": "O 72%, Nb 22%"}, {"frequency_cm-1": 277, "symmetry": "B1", "area_percent_of_strongest": "<1", "kinetic_energy_and_motion": "O 91%"}, {"frequency_cm-1": 281, "symmetry": "B2", "area_percent_of_strongest": 2, "kinetic_energy_and_motion": "O 86%"}, {"frequency_cm-1": 283, "symmetry": "B3", "area_percent_of_strongest": "<1", "kinetic_energy_and_motion": "O 85%"}, {"frequency_cm-1": 294, "symmetry": "A", "area_percent_of_strongest": 2, "kinetic_energy_and_motion": "O 87%"}, {"frequency_cm-1": 298, "symmetry": "B1", "area_percent_of_strongest": "<1", "kinetic_energy_and_motion": "O 86%"}, {"frequency_cm-1": 301, "symmetry": "A", "area_percent_of_strongest": 4, "kinetic_energy_and_motion": "O 86%"}, {"frequency_cm-1": 302, "symmetry": "B1", "area_percent_of_strongest": "<1", "kinetic_energy_and_motion": "O 84%, Nb 15%"}, {"frequency_cm-1": 302, "symmetry": "B3", "area_percent_of_strongest": "<1", "kinetic_energy_and_motion": "O 64%, Nb 24%"}, {"frequency_cm-1": 318, "symmetry": "A", "area_percent_of_strongest": 7, "kinetic_energy_and_motion": "O 56%, Nb 38%"}, {"frequency_cm-1": 330, "symmetry": "B2", "area_percent_of_strongest": "<1", "kinetic_energy_and_motion": "O 87%"}, {"frequency_cm-1": 336, "symmetry": "B3", "area_percent_of_strongest": "<1", "kinetic_energy_and_motion": "O 88%"}, {"frequency_cm-1": 346, "symmetry": "B1", "area_percent_of_strongest": "<1", "kinetic_energy_and_motion": "O 72%, Nb 19%"}, {"frequency_cm-1": 348, "symmetry": "B2", "area_percent_of_strongest": "<1", "kinetic_energy_and_motion": "O 93%"}, {"frequency_cm-1": 352, "symmetry": "B3", "area_percent_of_strongest": "<1", "kinetic_energy_and_motion": "O 95%"}, {"frequency_cm-1": 353, "symmetry": "A", "area_percent_of_strongest": 10, "kinetic_energy_and_motion": "O 87%"}, {"frequency_cm-1": 361, "symmetry": "B3", "area_percent_of_strongest": "<1", "kinetic_energy_and_motion": "O 88%"}, {"frequency_cm-1": 363, "symmetry": "B2", "area_percent_of_strongest": "<1", "kinetic_energy_and_motion": "O 63%, Nb 27%"}, {"frequency_cm-1": 367, "symmetry": "B1", "area_percent_of_strongest": "<1", "kinetic_energy_and_motion": "O 86%"}, {"frequency_cm-1": 374, "symmetry": "B3", "area_percent_of_strongest": "<1", "kinetic_energy_and_motion": "O 68%, Nb 20%"}, {"frequency_cm-1": 382, "symmetry": "B2", "area_percent_of_strongest": "<1", "kinetic_energy_and_motion": "O 85%"}, {"frequency_cm-1": 391, "symmetry": "A", "area_percent_of_strongest": 12, "kinetic_energy_and_motion": "O 68%, Nb 28%"}, {"frequency_cm-1": 410, "symmetry": "B1", "area_percent_of_strongest": "<1", "kinetic_energy_and_motion": "O 62%, Nb 36%"}, {"frequency_cm-1": 435, "symmetry": "A", "area_percent_of_strongest": 40, "kinetic_energy_and_motion": "O 71%, Nb 19%"}, {"frequency_cm-1": 435, "symmetry": "B3", "area_percent_of_strongest": "<1", "kinetic_energy_and_motion": "O 77%"}, {"frequency_cm-1": 436, "symmetry": "B1", "area_percent_of_strongest": "<1", "kinetic_energy_and_motion": "O 75%"}, {"frequency_cm-1": 445, "symmetry": "A", "area_percent_of_strongest": 1, "kinetic_energy_and_motion": "O 71%, Nb 16%"}, {"frequency_cm-1": 454, "symmetry": "B2", "area_percent_of_strongest": "<1", "kinetic_energy_and_motion": "O 87%"}, {"frequency_cm-1": 475, "symmetry": "B1", "area_percent_of_strongest": 1, "kinetic_energy_and_motion": "O 71%, Nb 22%"}, {"frequency_cm-1": 578, "symmetry": "B3", "area_percent_of_strongest": 1, "kinetic_energy_and_motion": "O 89%; stretches Te–O"}, {"frequency_cm-1": 581, "symmetry": "B2", "area_percent_of_strongest": "<1", "kinetic_energy_and_motion": "O 87%; stretches Te–O"}, {"frequency_cm-1": 619, "symmetry": "B2", "area_percent_of_strongest": "<1", "kinetic_energy_and_motion": "O 95%; stretches Nb–O"}, {"frequency_cm-1": 639, "symmetry": "B3", "area_percent_of_strongest": "<1", "kinetic_energy_and_motion": "O 94%; stretches Te–O and Nb–O"}, {"frequency_cm-1": 650, "symmetry": "B2", "area_percent_of_strongest": 2, "kinetic_energy_and_motion": "O 93%; stretches Te–O"}, {"frequency_cm-1": 656, "symmetry": "B1", "area_percent_of_strongest": 2, "kinetic_energy_and_motion": "O 94%; stretches Te–O"}, {"frequency_cm-1": 656, "symmetry": "A", "area_percent_of_strongest": 9, "kinetic_energy_and_motion": "O 93%; stretches Te–O"}, {"frequency_cm-1": 672, "symmetry": "A", "area_percent_of_strongest": 26, "kinetic_energy_and_motion": "O 92%; stretches Te–O"}, {"frequency_cm-1": 674, "symmetry": "B3", "area_percent_of_strongest": "<1", "kinetic_energy_and_motion": "O 93%; stretches Te–O"}, {"frequency_cm-1": 678, "symmetry": "B3", "area_percent_of_strongest": "<1", "kinetic_energy_and_motion": "O 90%; stretches Nb–O"}, {"frequency_cm-1": 678, "symmetry": "B2", "area_percent_of_strongest": "<1", "kinetic_energy_and_motion": "O 90%; stretches Nb–O"}, {"frequency_cm-1": 681, "symmetry": "A", "area_percent_of_strongest": 100, "kinetic_energy_and_motion": "O 91%; stretches Nb–O"}, {"frequency_cm-1": 681, "symmetry": "B1", "area_percent_of_strongest": "<1", "kinetic_energy_and_motion": "O 91%; stretches Nb–O"}, {"frequency_cm-1": 771, "symmetry": "B1", "area_percent_of_strongest": 1, "kinetic_energy_and_motion": "O 92%; stretches Te–O"}, {"frequency_cm-1": 803, "symmetry": "B2", "area_percent_of_strongest": "<1", "kinetic_energy_and_motion": "O 95%; stretches Te–O and Nb–O"}, {"frequency_cm-1": 814, "symmetry": "A", "area_percent_of_strongest": 7, "kinetic_energy_and_motion": "O 94%; stretches Te–O"}, {"frequency_cm-1": 819, "symmetry": "B1", "area_percent_of_strongest": "<1", "kinetic_energy_and_motion": "O 94%; stretches Te–O"}, {"frequency_cm-1": 842, "symmetry": "B3", "area_percent_of_strongest": "<1", "kinetic_energy_and_motion": "O 92%; stretches Te–O and Nb–O"}, {"frequency_cm-1": 875, "symmetry": "A", "area_percent_of_strongest": 4, "kinetic_energy_and_motion": "O 96%; stretches Te–O and Nb–O"}, {"frequency_cm-1": 886, "symmetry": "B1", "area_percent_of_strongest": 1, "kinetic_energy_and_motion": "O 96%; stretches Te–O and Nb–O"}, {"frequency_cm-1": 929, "symmetry": "B2", "area_percent_of_strongest": "<1", "kinetic_energy_and_motion": "O 96%; stretches Nb–O"}, {"frequency_cm-1": 932, "symmetry": "B3", "area_percent_of_strongest": "<1", "kinetic_energy_and_motion": "O 96%; stretches Nb–O"}], "optical_modes_by_where_symmetry_allows_them": {"Raman": "23A", "Raman and infrared": "22B1 + 24B2 + 24B3"}, "mean_electronic_permittivity": 4.49}, "structure": {"cell": {"a": 7.8, "b": 15.764, "c": 4.028}, "sites": [["Nb", "4c", 0.1284, 0.3983, 0.2523], ["Te", "2a", 0, 0, 0.1372], ["Te", "4c", 0.1902, 0.2032, 0.8587], ["O", "2b", 0, 0.5, 0.1959], ["O", "4c", 0.0819, 0.6722, 0.2114], ["O", "4c", 0.1366, 0.1148, 0.1597], ["O", "4c", 0.1461, 0.9563, 0.8063], ["O", "4c", 0.1485, 0.3933, 0.697], ["O", "4c", 0.2486, 0.782, 0.8123]], "relaxed_in": "r²SCAN", "starting_structure": "a measured one from the Crystallography Open Database"}, "ground_state": {"method": "r²SCAN", "program": "dft", "energy_above_hull_meV_per_atom": 0, "magnetic_order": "none"}, "notes_on_the_results": {"notes": ["Its lines under 50 cm⁻¹ aren't counted among the strongest, in the shares or in the efficiencies. They lie close to the laser's own line, and their areas go nearly as the inverse square of an unsure frequency. As calculated, and in percent of the strongest line above 50 cm⁻¹, those areas are 8 at 46 and 5 at 47 cm⁻¹.", "In the vibration at 681 cm⁻¹, with the largest move of an atom taken as 0.1 Å, the first-order changes of length include −0.02 to +0.11 Å for Nb–O (1.80 to 2.09 Å long, and changing most at 1.80) and −0.01 to +0.02 Å for Te–O (1.87 to 2.10 Å long, and changing most at 1.87).", "For the three strongest lines above 50 cm⁻¹, the sites with at least 15% of the kinetic energy are: O5 (84%) in the A line at 681 cm⁻¹; O4 (45%), Nb (19%) and O6 (19%) in the A line at 435 cm⁻¹; O6 (67%) and O2 (20%) in the A line at 672 cm⁻¹. An element's sites are numbered in the structure's order.", "The lowest frequency is too near zero to tell whether the crystal would distort, since for such a vibration a real one under 27 cm⁻¹ can't be told from an imaginary one.", "Polar modes are given at their transverse frequencies, with only the Raman area that is scattered within about 15 cm⁻¹ of those. Their longitudinal and oblique waves scatter at other frequencies, up to 952 cm⁻¹, and are left out of the lines, the total and the shares.", "Its harmonic spectrum, by frozen waves, has a mode of 44i cm⁻¹ at q = (0, 0, 1/2), so the crystal may distort at 0 K, and all of this is for the undistorted structure."]}, "run_times": {"this_property": ["r²SCAN DFPT Γ-point phonons, permittivity and Born charges with their ground state (32 atoms, 16 k-points, further k-points of its own for the field's response): 2.4 min on 16 vCPUs (AMD EPYC).", "r²SCAN DFPT Γ-point phonons with their ground state (32 atoms, 80 k-points): 8.1 min on 16 vCPUs (AMD EPYC).", "r²SCAN DFPT Raman tensors and χ⁽²⁾ with their ground state (32 atoms, 8 k-points, 36-point k-mesh for the density and further k-points of its own for the field's response): 5.0 min on 16 vCPUs (AMD EPYC).", "Together these used 4.2 vCPU-hours."]}}